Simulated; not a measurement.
{"series": "Wet etching by peracetic acid, as an oxidant, with 3 further water molecules: SiH–SiH₃, with SiH₃ or OSiH₃ on the centre", "what_changes": "the number of OSiH₃ groups on the centre", "about": "These values are gathered from the members' own records, and the series may have further members that aren't given here. A pair of members is compared in the methods that have both. The methods disagree on it if two put it in opposite orders, each by more than any stated margin, and it's otherwise too close to tell if one is within that margin. Signs are counted likewise. A percentage is null where the mean size is within the margin. Agreement between methods doesn't show that they're right.", "quantities": [{"quantity": "the free-energy barrier at 25 °C, in kJ/mol, as the largest rise from the separate reactants, their complex or an intermediate", "methods_and_checks": ["Each cluster is a free molecule, whose name gives the bond that breaks after a dash, or as atoms 1 and 2 of its SMILES, and one step's rate isn't a film's etch rate. The functionals' values are def2-TZVPD single points by PySCF 2.15.1, in SMD water unless another continuum is named, on B3LYP-D4's structures, which a learned potential proposed, and with B3LYP-D4's vibrations. Any CCSD(T) is Psi4 1.11's DLPNO, with MP2's correction to the basis limit and ωB97M-V's solvation. The separate reactants are the cluster alone, and the etchant with its waters, each at 1 mol/L but for water, which is pure. Every method's barrier is along the path whose top is the lowest found by ωB97M-V, though it may start from a minimum beside that path, and every method's highest free energy is on that same path, which needn't be the lowest by the other methods. These calculations missed their check against measurements. ωB97M-V's barriers are 13 kJ/mol (17%) off on average for molecules in water, and order 49 of 53 clearly different pairs rightly, but its differences are about as far off as the measured ones are large. Against films' etch rates it's 27 kJ/mol (30%) off for Si, Ge and their compounds, and 44 (54%) too low for metals' oxides. It orders only 24 of 35 clear pairs of films rightly, and wrongly makes nitride faster than silica in dilute HF, and Ge slower than Si in H₂O₂.", "In our oxidations by peroxides, ωB97M-V is on average 14 kJ/mol (about 12% of the barrier) above CCSD(T) at 100 highest saddles whose O–O is over 1.7 Å, by up to 49, but on average level with it at 292 shorter ones. So a barrier with a long O–O is probably too high, and its choice between two mechanisms with unlike O–O lengths is unreliable.", "The products' complex is the lowest oxidised form that was found, which may lie further steps beyond the last saddle."], "members": [{"member": "SiH(SiH₃)₂–SiH₃", "note": "Oxidation in one step.", "ωB97M-V": 108.2, "PBE0-D3(BJ)": 95.0, "r²SCAN-D4": 67.4, "LC-ωPBE-D3(BJ)": 125.2, "CCSD(T)": 110.8, "ωB97M-V in C-PCM": 121.2}, {"member": "SiH(OSiH₃)(SiH₃)–SiH₃", "note": "Oxidation in several steps.", "ωB97M-V": 87.6, "PBE0-D3(BJ)": 78.2, "r²SCAN-D4": 53.8, "LC-ωPBE-D3(BJ)": 105.0, "ωB97M-V in C-PCM": 103.4}, {"member": "SiH(OSiH₃)₂–SiH₃", "note": "Oxidation in several steps.", "ωB97M-V": 81.4, "PBE0-D3(BJ)": 72.0, "r²SCAN-D4": 52.7, "LC-ωPBE-D3(BJ)": 97.7, "ωB97M-V in C-PCM": 91.8}], "agreement": {"margin": 4.0, "all methods": {"on_each_member's_sign": {"agree": 3, "disagree": 0}, "on_each_pair's_order": {"agree": 2, "disagree": 0, "too_close_to_tell": 1}}, "PBE0-D3(BJ) against ωB97M-V": {"on_each_member's_sign": {"agree": 3, "disagree": 0}, "on_each_pair's_order": {"agree": 3, "disagree": 0}, "mean_difference": -10.7, "mean_absolute_difference_as_percent_of_the_mean_size": 11.5, "mean_absolute_difference_in_changes_between_members_as_percent_of_their_mean_size": 14.2}, "r²SCAN-D4 against ωB97M-V": {"on_each_member's_sign": {"agree": 3, "disagree": 0}, "on_each_pair's_order": {"agree": 2, "disagree": 0, "too_close_to_tell": 1}, "mean_difference": -34.4, "mean_absolute_difference_as_percent_of_the_mean_size": 37.3, "mean_absolute_difference_in_changes_between_members_as_percent_of_their_mean_size": 45.1}, "LC-ωPBE-D3(BJ) against ωB97M-V": {"on_each_member's_sign": {"agree": 3, "disagree": 0}, "on_each_pair's_order": {"agree": 3, "disagree": 0}, "mean_difference": 16.9, "mean_absolute_difference_as_percent_of_the_mean_size": 18.3, "mean_absolute_difference_in_changes_between_members_as_percent_of_their_mean_size": 4.1}, "ωB97M-V in C-PCM against ωB97M-V": {"on_each_member's_sign": {"agree": 3, "disagree": 0}, "on_each_pair's_order": {"agree": 3, "disagree": 0}, "mean_difference": 13.1, "mean_absolute_difference_as_percent_of_the_mean_size": 14.1, "mean_absolute_difference_in_changes_between_members_as_percent_of_their_mean_size": 20.1}}}, {"quantity": "the path's highest free energy above the separate reactants at 25 °C, in kJ/mol", "methods_and_checks": ["Each cluster is a free molecule, whose name gives the bond that breaks after a dash, or as atoms 1 and 2 of its SMILES, and one step's rate isn't a film's etch rate. The functionals' values are def2-TZVPD single points by PySCF 2.15.1, in SMD water unless another continuum is named, on B3LYP-D4's structures, which a learned potential proposed, and with B3LYP-D4's vibrations. Any CCSD(T) is Psi4 1.11's DLPNO, with MP2's correction to the basis limit and ωB97M-V's solvation. The separate reactants are the cluster alone, and the etchant with its waters, each at 1 mol/L but for water, which is pure. Every method's barrier is along the path whose top is the lowest found by ωB97M-V, though it may start from a minimum beside that path, and every method's highest free energy is on that same path, which needn't be the lowest by the other methods. These calculations missed their check against measurements. ωB97M-V's barriers are 13 kJ/mol (17%) off on average for molecules in water, and order 49 of 53 clearly different pairs rightly, but its differences are about as far off as the measured ones are large. Against films' etch rates it's 27 kJ/mol (30%) off for Si, Ge and their compounds, and 44 (54%) too low for metals' oxides. It orders only 24 of 35 clear pairs of films rightly, and wrongly makes nitride faster than silica in dilute HF, and Ge slower than Si in H₂O₂.", "In our oxidations by peroxides, ωB97M-V is on average 14 kJ/mol (about 12% of the barrier) above CCSD(T) at 100 highest saddles whose O–O is over 1.7 Å, by up to 49, but on average level with it at 292 shorter ones. So a barrier with a long O–O is probably too high, and its choice between two mechanisms with unlike O–O lengths is unreliable.", "The products' complex is the lowest oxidised form that was found, which may lie further steps beyond the last saddle."], "members": [{"member": "SiH(SiH₃)₂–SiH₃", "ωB97M-V": 108.2, "PBE0-D3(BJ)": 95.0, "r²SCAN-D4": 67.4, "LC-ωPBE-D3(BJ)": 125.2, "CCSD(T)": 110.8, "ωB97M-V in C-PCM": 121.2}, {"member": "SiH(OSiH₃)(SiH₃)–SiH₃", "ωB97M-V": 87.6, "PBE0-D3(BJ)": 78.2, "r²SCAN-D4": 53.8, "LC-ωPBE-D3(BJ)": 105.0, "ωB97M-V in C-PCM": 103.4}, {"member": "SiH(OSiH₃)₂–SiH₃", "ωB97M-V": 81.4, "PBE0-D3(BJ)": 72.0, "r²SCAN-D4": 52.7, "LC-ωPBE-D3(BJ)": 97.7, "ωB97M-V in C-PCM": 91.8}], "agreement": {"margin": 4.0, "all methods": {"on_each_member's_sign": {"agree": 3, "disagree": 0}, "on_each_pair's_order": {"agree": 2, "disagree": 0, "too_close_to_tell": 1}}, "PBE0-D3(BJ) against ωB97M-V": {"on_each_member's_sign": {"agree": 3, "disagree": 0}, "on_each_pair's_order": {"agree": 3, "disagree": 0}, "mean_difference": -10.7, "mean_absolute_difference_as_percent_of_the_mean_size": 11.5, "mean_absolute_difference_in_changes_between_members_as_percent_of_their_mean_size": 14.2}, "r²SCAN-D4 against ωB97M-V": {"on_each_member's_sign": {"agree": 3, "disagree": 0}, "on_each_pair's_order": {"agree": 2, "disagree": 0, "too_close_to_tell": 1}, "mean_difference": -34.4, "mean_absolute_difference_as_percent_of_the_mean_size": 37.3, "mean_absolute_difference_in_changes_between_members_as_percent_of_their_mean_size": 45.1}, "LC-ωPBE-D3(BJ) against ωB97M-V": {"on_each_member's_sign": {"agree": 3, "disagree": 0}, "on_each_pair's_order": {"agree": 3, "disagree": 0}, "mean_difference": 16.9, "mean_absolute_difference_as_percent_of_the_mean_size": 18.3, "mean_absolute_difference_in_changes_between_members_as_percent_of_their_mean_size": 4.1}, "ωB97M-V in C-PCM against ωB97M-V": {"on_each_member's_sign": {"agree": 3, "disagree": 0}, "on_each_pair's_order": {"agree": 3, "disagree": 0}, "mean_difference": 13.1, "mean_absolute_difference_as_percent_of_the_mean_size": 14.1, "mean_absolute_difference_in_changes_between_members_as_percent_of_their_mean_size": 20.1}}}, {"quantity": "the free energy of the whole reaction with the neutral reagent, between separate molecules with no explicit water at 25 °C, in kJ/mol", "methods_and_checks": ["Each cluster is a free molecule, whose name gives the bond that breaks after a dash, or as atoms 1 and 2 of its SMILES, and one step's rate isn't a film's etch rate. The functionals' values are def2-TZVPD single points by PySCF 2.15.1, in SMD water unless another continuum is named, on B3LYP-D4's structures, which a learned potential proposed, and with B3LYP-D4's vibrations. Any CCSD(T) is Psi4 1.11's DLPNO, with MP2's correction to the basis limit and ωB97M-V's solvation. The separate reactants are the cluster alone, and the etchant with its waters, each at 1 mol/L but for water, which is pure.", "Against eight measured equilibria, ωB97M-V's net reactions are 28 kJ/mol (109%) too favourable for the four in which HF replaces a borate's OH, and 6 (47%) off on average for the rest."], "members": [{"member": "SiH(SiH₃)₂–SiH₃", "ωB97M-V": -481.3, "PBE0-D3(BJ)": -452.6, "r²SCAN-D4": -458.5, "LC-ωPBE-D3(BJ)": -471.6, "CCSD(T)": -486.4, "ωB97M-V in C-PCM": -481.4}, {"member": "SiH(OSiH₃)(SiH₃)–SiH₃", "ωB97M-V": -531.5, "PBE0-D3(BJ)": -502.1, "r²SCAN-D4": -509.1, "LC-ωPBE-D3(BJ)": -521.2, "CCSD(T)": -537.8, "ωB97M-V in C-PCM": -531.7}, {"member": "SiH(OSiH₃)₂–SiH₃", "ωB97M-V": -555.8, "PBE0-D3(BJ)": -526.6, "r²SCAN-D4": -534.7, "LC-ωPBE-D3(BJ)": -544.7, "CCSD(T)": -562.6, "ωB97M-V in C-PCM": -555.2}], "agreement": {"margin": 4.0, "all methods": {"on_each_member's_sign": {"agree": 3, "disagree": 0}, "on_each_pair's_order": {"agree": 3, "disagree": 0}}, "PBE0-D3(BJ) against ωB97M-V": {"on_each_member's_sign": {"agree": 3, "disagree": 0}, "on_each_pair's_order": {"agree": 3, "disagree": 0}, "mean_difference": 29.1, "mean_absolute_difference_as_percent_of_the_mean_size": 5.6, "mean_absolute_difference_in_changes_between_members_as_percent_of_their_mean_size": 0.9}, "r²SCAN-D4 against ωB97M-V": {"on_each_member's_sign": {"agree": 3, "disagree": 0}, "on_each_pair's_order": {"agree": 3, "disagree": 0}, "mean_difference": 22.1, "mean_absolute_difference_as_percent_of_the_mean_size": 4.2, "mean_absolute_difference_in_changes_between_members_as_percent_of_their_mean_size": 2.3}, "LC-ωPBE-D3(BJ) against ωB97M-V": {"on_each_member's_sign": {"agree": 3, "disagree": 0}, "on_each_pair's_order": {"agree": 3, "disagree": 0}, "mean_difference": 10.4, "mean_absolute_difference_as_percent_of_the_mean_size": 2.0, "mean_absolute_difference_in_changes_between_members_as_percent_of_their_mean_size": 1.9}, "CCSD(T) against ωB97M-V": {"on_each_member's_sign": {"agree": 3, "disagree": 0}, "on_each_pair's_order": {"agree": 3, "disagree": 0}, "mean_difference": -6.07, "mean_absolute_difference_as_percent_of_the_mean_size": 1.2, "mean_absolute_difference_in_changes_between_members_as_percent_of_their_mean_size": 2.3}, "ωB97M-V in C-PCM against ωB97M-V": {"on_each_member's_sign": {"agree": 3, "disagree": 0}, "on_each_pair's_order": {"agree": 3, "disagree": 0}, "mean_difference": 0.1, "mean_absolute_difference_as_percent_of_the_mean_size": 0.1, "mean_absolute_difference_in_changes_between_members_as_percent_of_their_mean_size": 1.1}}}]}